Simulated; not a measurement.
{"material": "amorphous SiO₂/largely crystalline HfO₂ with an oxide layer of 75% Mg and 25% Pr", "family": "dipole layers between amorphous silica and largely crystalline hafnia", "design": {"dopant": "Mg", "codopant": "Pr", "share": 25}, "added_cations_1e14_per_cm2": {"Mg": 5.44, "Pr": 1.81}, "method": "Learned potentials made this structure. NEP89 quenched the two films, and PET-MAD relaxed them, and then, with every mass set to 25 u, melted the middle of the stack at 5000 K, held it at 3200 K for 4.5 ps, cooled it to 1400 K in 9 ps and then to 100 K, and relaxed it. r²SCAN in our DFT code at 500 eV (PAW, Γ point, dipole correction) then relaxed it for up to 12 steps, towards 0.12 eV/Å. Atoms tagged 0 stayed where the potentials put them, and those tagged 2 moved as one body. The undoped stacks' and crystalline oxides' values were calculated beforehand in our DFT code, with the same PAW files. A threshold shift is the vacuum step of a blank, which is the same stack with a layer of HfO₂, less this stack's. The learned potential is poor for open 4f shells, so it melted La in place of Pr, and only the DFT relaxation tells the two apart. There Pr is trivalent, with its 4f electrons held in the core, so their levels are left out of the gap.", "check_against_measurements": "This method missed its check: for six elements, differences between mean shifts were 0.32 V off, where 0.25 was allowed and predicting no change gives 0.44. That supports a large change's direction, and not its size. The other quantities are unchecked. No measured shift was compared for Pr.", "limits": "There is no silicon channel, gate metal or fixed charge, and the layer was put at the interface by hand. The potentials have no explicit long-range electrostatics. PET-MAD's energies favour large dipoles more than r²SCAN's do, so it probably exaggerates differences between layers. The slab's free faces can set its gap. The melt's height is fixed by an assumed volume for each oxide, which the added thickness mostly repeats.", "note": "This is one small glass. Its step scatters from glass to glass by 0.6 to 1.2 V, depending on the layer, so only the mean of many is a prediction. A state's shares are as our DFT code divides it among the atoms, and another division would give other shares.", "caution": "Some of these results are doubtful; see the notes after them.", "zero_of_the_shifts": "The blank only adds HfO₂ to HfO₂, which should shift nothing, yet its vacuum step lies 0.26 ± 0.05 V from that of the stack with no layer, for an unknown cause. So the zero of these shifts is unsure by about that much, and those from the blank were mostly more negative than the measured ones.", "threshold_shift_of_all_cells_V": {"mean": -0.412, "standard_error": 0.072, "cells": 128, "mean_from_the_stack_with_no_layer": -0.147}, "r2SCAN": {"vacuum_step_hafnia_less_silica_eV": -0.837, "slab_gap_eV": 4.004, "highest_filled_state_shares": {"Si": 0.0, "O": 0.94, "Hf": 0.04, "Mg": 0.01, "Pr": 0.01}, "lowest_empty_state_shares": {"Si": 0.0, "O": 0.39, "Hf": 0.61, "Mg": 0.0, "Pr": 0.0}, "threshold_shift_V": -1.004, "largest_force_left_eV_per_angstrom": 0.083, "dopants": {"Mg": {"effective_coordination_number": 4.61, "oxygen_bond_angstrom": 2.059, "share_of_its_oxygens_on_Si": 0.44, "share_of_its_oxygens_on_Hf": 0.72}, "Pr": {"effective_coordination_number": 6.11, "oxygen_bond_angstrom": 2.443, "share_of_its_oxygens_on_Si": 0.64, "share_of_its_oxygens_on_Hf": 0.5}}, "Si_O_Si_bridges": 41, "oxygens_on_one_Si": 14, "O_O_bonds": 0}, "structure_from_the_learned_potentials": {"cell_angstrom": [10.5, 10.5, 28.0], "elements": "Si O O O O Si Si O O O Si O Si O O Si Si O Si Si O O O O O O O Si O O Si O O O O O O O Si O Si Si O O Si O Si O O O O Si O O O O Si O O O Si O O Si O O Si O O Si Si Si O O O O Hf O O Hf Hf O O O O O Hf O O O O O Hf O O O Hf O O O O O O Hf O O Hf Hf Hf O O O O O Hf O O Hf Hf Hf O O Hf O O Hf O O O O Hf Hf O O Hf O Hf O Hf Hf O Hf Hf O O O Mg Pr Pr O Mg Mg O O O O O Mg O Mg Mg", "tags": "11111010010010001101010101001101001111001001101010010010000111100101101111211121121112111212112221221111212212122111111222222121212211222212222211111111111111111", "positions_angstrom": [[6.006, 7.642, 15.276], [2.625, 9.366, 13.675], [1.125, 7.653, 11.102], [4.958, 8.738, 14.552], [7.147, 3.773, 12.688], [1.683, 9.349, 5.967], [9.18, 6.866, 9.662], [3.358, 4.165, 8.563], [4.925, 0.256, 5.725], [9.108, 8.398, 10.418], [9.61, 0.079, 6.152], [5.833, 0.377, 8.192], [10.234, 8.788, 13.677], [0.012, 7.313, 8.844], [5.95, 8.423, 5.395], [5.747, 9.278, 8.461], [7.556, 2.261, 9.957], [2.334, 1.757, 12.549], [7.364, 8.308, 6.239], [3.636, 1.712, 11.573], [2.105, 6.207, 7.81], [1.019, 5.593, 12.863], [8.967, 1.576, 5.973], [7.217, 1.578, 16.005], [4.511, 8.769, 7.516], [5.556, 9.149, 10.027], [7.072, 8.589, 7.823], [4.584, 9.181, 5.922], [8.743, 2.455, 11.036], [6.638, 9.693, 12.392], [1.116, 0.447, 8.272], [8.94, 7.887, 13.328], [8.209, 4.13, 6.664], [3.106, 8.949, 5.244], [6.356, 6.483, 14.222], [4.962, 5.145, 11.981], [6.738, 0.963, 10.471], [4.384, 0.27, 11.692], [8.014, 2.541, 6.896], [8.266, 6.064, 8.564], [3.726, 8.199, 13.574], [0.682, 6.831, 7.439], [0.907, 7.991, 6.36], [0.09, 9.6, 12.271], [5.849, 10.295, 11.156], [1.533, 2.036, 8.257], [8.496, 2.742, 12.637], [8.243, 2.182, 8.467], [1.564, 5.184, 10.258], [2.145, 10.183, 7.279], [6.48, 2.259, 6.488], [0.239, 8.992, 10.762], [10.131, 0.107, 7.709], [10.202, 5.732, 6.783], [4.817, 2.675, 12.167], [7.892, 6.78, 6.07], [8.597, 5.654, 7.014], [3.987, 2.076, 7.297], [8.492, 9.428, 5.832], [6.514, 6.876, 10.922], [0.749, 6.068, 11.377], [3.924, 6.336, 9.854], [6.458, 3.496, 10.18], [5.31, 1.259, 6.929], [0.48, 10.253, 5.273], [3.4, 2.0, 9.994], [3.064, 2.584, 8.495], [0.935, 10.105, 9.754], [4.229, 7.727, 12.1], [2.675, 5.5, 9.13], [4.953, 6.615, 11.124], [5.869, 3.814, 11.68], [5.159, 2.673, 17.589], [3.852, 1.296, 14.952], [2.01, 9.167, 20.942], [9.27, 2.728, 16.833], [7.606, 9.205, 17.488], [10.396, 10.058, 14.74], [9.009, 9.167, 20.941], [1.802, 6.027, 15.338], [2.16, 6.292, 18.62], [3.76, 8.841, 22.755], [0.19, 4.832, 15.366], [3.845, 5.209, 19.113], [0.258, 10.422, 19.1], [2.006, 1.194, 20.741], [0.744, 3.37, 16.796], [0.169, 5.555, 18.981], [5.358, 7.039, 16.634], [5.509, 3.915, 20.941], [2.844, 4.298, 14.694], [9.01, 3.919, 20.944], [5.395, 6.522, 18.637], [5.652, 10.054, 17.272], [3.759, 1.148, 22.695], [0.258, 6.4, 22.705], [3.761, 10.28, 21.224], [5.697, 3.966, 15.443], [7.26, 6.399, 22.7], [2.011, 3.918, 20.939], [8.233, 1.449, 13.538], [7.402, 2.417, 18.696], [3.774, 0.229, 19.06], [5.704, 1.13, 18.621], [0.262, 3.589, 22.754], [7.157, 7.664, 18.662], [5.509, 7.694, 22.331], [0.258, 10.282, 21.225], [7.03, 3.393, 16.86], [7.258, 3.589, 22.756], [0.416, 2.482, 18.688], [0.259, 8.842, 22.754], [9.007, 1.195, 20.744], [2.41, 2.297, 17.159], [2.139, 0.741, 14.328], [2.108, 4.964, 17.098], [9.631, 3.681, 13.23], [9.158, 1.417, 18.567], [8.746, 6.2, 18.447], [9.009, 7.695, 22.331], [9.011, 6.446, 20.747], [3.761, 6.398, 22.703], [5.509, 2.443, 22.33], [5.507, 1.194, 20.744], [0.259, 1.148, 22.697], [1.91, 1.012, 18.594], [7.258, 8.84, 22.755], [0.499, 7.739, 14.743], [5.507, 6.442, 20.747], [3.719, 7.713, 18.69], [9.01, 2.443, 22.33], [2.009, 7.696, 22.334], [1.632, 7.425, 16.976], [7.058, 5.171, 19.065], [0.26, 5.034, 21.232], [5.51, 9.165, 20.939], [3.76, 5.032, 21.229], [7.26, 1.148, 22.701], [0.347, 8.99, 16.56], [7.26, 5.031, 21.229], [2.008, 6.446, 20.75], [2.01, 2.444, 22.327], [7.261, 10.282, 21.227], [3.759, 3.59, 22.754], [7.258, 8.645, 15.56], [9.64, 5.922, 10.91], [3.918, 3.072, 16.062], [6.052, 0.527, 14.479], [8.687, 5.631, 14.366], [1.993, 10.117, 16.942], [9.235, 1.308, 15.314], [3.812, 9.288, 17.566], [8.197, 5.256, 16.713], [7.458, 10.465, 19.1], [9.234, 10.474, 17.012], [3.388, 6.816, 14.337], [0.778, 2.12, 15.031], [1.072, 3.724, 13.682], [9.378, 7.898, 17.448], [7.619, 8.113, 11.923], [4.7, 5.169, 14.211]]}, "structure_after_r2SCAN": {"cell_angstrom": [10.5, 10.5, 28.0], "elements": "Si O O O O Si Si O O O Si O Si O O Si Si O Si Si O O O O O O O Si O O Si O O O O O O O Si O Si Si O O Si O Si O O O O Si O O O O Si O O O Si O O Si O O Si O O Si Si Si O O O O Hf O O Hf Hf O O O O O Hf O O O O O Hf O O O Hf O O O O O O Hf O O Hf Hf Hf O O O O O Hf O O Hf Hf Hf O O Hf O O Hf O O O O Hf Hf O O Hf O Hf O Hf Hf O Hf Hf O O O Mg Pr Pr O Mg Mg O O O O O Mg O Mg Mg", "tags": "11111010010010001101010101001101001111001001101010010010000111100101101111211121121112111212112221221111212212122111111222222121212211222212222211111111111111111", "positions_angstrom": [[6.231, 7.808, 14.859], [2.704, 9.472, 13.479], [1.115, 7.705, 11.083], [5.047, 8.851, 14.318], [7.274, 3.89, 12.588], [1.683, 9.349, 5.967], [9.143, 6.92, 9.652], [3.358, 4.165, 8.563], [4.925, 0.256, 5.725], [9.1, 8.45, 10.357], [9.61, 0.079, 6.152], [5.833, 0.377, 8.192], [10.339, 8.85, 13.539], [0.012, 7.313, 8.844], [5.95, 8.423, 5.395], [5.747, 9.278, 8.461], [7.573, 2.268, 9.936], [2.405, 1.897, 12.54], [7.364, 8.308, 6.239], [3.701, 1.79, 11.579], [2.105, 6.207, 7.81], [0.989, 5.656, 12.838], [8.967, 1.576, 5.973], [7.098, 1.55, 16.289], [4.511, 8.769, 7.516], [5.526, 9.194, 10.021], [7.072, 8.589, 7.823], [4.584, 9.181, 5.922], [8.773, 2.387, 11.008], [6.723, 9.739, 12.341], [1.116, 0.447, 8.272], [9.102, 7.883, 13.158], [8.209, 4.13, 6.664], [3.106, 8.949, 5.244], [6.586, 6.728, 13.725], [5.061, 5.225, 11.858], [6.707, 1.013, 10.434], [4.452, 0.35, 11.734], [8.014, 2.541, 6.896], [8.266, 6.064, 8.564], [3.795, 8.312, 13.374], [0.682, 6.831, 7.439], [0.907, 7.991, 6.36], [0.1, 9.723, 12.16], [5.877, 10.328, 11.141], [1.533, 2.036, 8.257], [8.566, 2.785, 12.574], [8.243, 2.182, 8.467], [1.58, 5.211, 10.278], [2.145, 10.183, 7.279], [6.48, 2.259, 6.488], [0.21, 9.031, 10.701], [10.131, 0.107, 7.709], [10.202, 5.732, 6.783], [4.918, 2.766, 12.101], [7.892, 6.78, 6.07], [8.597, 5.654, 7.014], [3.987, 2.076, 7.297], [8.492, 9.428, 5.832], [6.57, 6.929, 10.716], [0.736, 6.134, 11.339], [3.941, 6.357, 9.765], [6.544, 3.556, 10.108], [5.31, 1.259, 6.929], [0.48, 10.253, 5.273], [3.439, 2.012, 9.986], [3.064, 2.584, 8.495], [0.964, 10.112, 9.712], [4.295, 7.8, 11.918], [2.675, 5.5, 9.13], [5.016, 6.67, 10.969], [5.965, 3.89, 11.595], [5.168, 2.84, 17.471], [4.034, 1.435, 14.851], [2.18, 8.95, 20.463], [9.248, 2.85, 16.593], [7.667, 9.099, 17.123], [10.486, 10.104, 14.606], [9.179, 8.95, 20.462], [1.864, 6.073, 14.966], [2.389, 6.267, 18.193], [3.931, 8.623, 22.276], [0.264, 4.901, 15.284], [4.046, 5.151, 18.663], [0.632, 9.99, 18.473], [2.176, 0.977, 20.262], [0.77, 3.539, 16.76], [0.335, 5.226, 18.39], [5.768, 7.14, 16.249], [5.68, 3.698, 20.462], [2.962, 4.388, 14.3], [9.18, 3.702, 20.465], [5.575, 6.469, 18.198], [5.736, 9.939, 16.828], [3.929, 0.931, 22.216], [0.429, 6.183, 22.226], [3.931, 10.062, 20.745], [5.769, 4.191, 15.35], [7.43, 6.182, 22.221], [2.181, 3.701, 20.46], [8.206, 1.603, 13.597], [7.436, 2.455, 18.619], [3.909, 0.123, 18.578], [5.815, 1.132, 18.1], [0.432, 3.372, 22.275], [7.336, 7.575, 18.403], [5.679, 7.477, 21.852], [0.429, 10.064, 20.746], [7.074, 3.58, 16.785], [7.428, 3.372, 22.277], [0.419, 2.224, 18.396], [0.429, 8.625, 22.275], [9.177, 0.978, 20.265], [2.481, 2.47, 16.989], [2.296, 0.761, 14.414], [2.414, 5.006, 16.668], [9.806, 3.634, 13.073], [9.045, 1.43, 18.174], [8.911, 6.158, 18.007], [9.179, 7.478, 21.852], [9.181, 6.229, 20.268], [3.931, 6.181, 22.224], [5.679, 2.226, 21.851], [5.677, 0.977, 20.265], [0.429, 0.931, 22.218], [2.064, 0.952, 18.163], [7.428, 8.623, 22.276], [0.673, 7.81, 14.518], [5.677, 6.225, 20.268], [3.947, 7.657, 18.238], [9.18, 2.226, 21.851], [2.179, 7.479, 21.856], [1.75, 7.508, 16.742], [7.211, 5.02, 18.527], [0.43, 4.816, 20.753], [5.681, 8.948, 20.46], [3.931, 4.815, 20.75], [7.43, 0.93, 22.222], [0.456, 9.096, 16.468], [7.43, 4.813, 20.75], [2.178, 6.229, 20.271], [2.18, 2.226, 21.848], [7.431, 10.064, 20.748], [3.93, 3.372, 22.276], [7.437, 8.872, 15.106], [9.63, 5.962, 10.899], [3.961, 3.311, 15.92], [6.155, 0.558, 14.444], [8.934, 5.656, 14.052], [2.232, 10.249, 16.34], [9.483, 1.365, 15.111], [3.925, 9.217, 17.078], [8.282, 5.35, 16.295], [7.539, 10.384, 18.668], [9.254, 10.462, 16.71], [3.534, 6.926, 14.167], [0.88, 2.166, 14.951], [1.293, 3.574, 13.448], [9.452, 7.842, 17.035], [7.501, 8.002, 12.071], [4.792, 5.272, 13.994]]}, "notes_on_the_results": {"known_limit": "Where our DFT code holds a lanthanide's 4f shell in the core, it uses pslibrary's PAW files with an added f projector. That projector was set by agreement with VASP, so a repeat in VASP isn't wholly independent. "}, "run_times": ["melt and quench of 2 cells with the learned potential PET-MAD, 64 runs (161 atoms): 2,188 to 4,863 s each on 4 vCPUs (AMD EPYC, Intel Xeon).", "r²SCAN relaxation in our DFT code, 128 runs (161 atoms): 121 to 919 s each on 16 vCPUs (AMD EPYC, Intel Xeon).", "HSE06 single point in our DFT code, 4 runs (161 atoms): 596 to 662 s each on 16 vCPUs (AMD EPYC)."]}